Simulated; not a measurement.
{"formula": "SrAgP", "space_group": "I4_1md", "property": "band gap", "method": {"name": "HSE06, without phonons or spin–orbit coupling, but for the values that name the coupling", "program": "dft", "known_error": "In our tests on 80 compounds of Cu or Ag, HSE06 missed the measured gap by 0.35 eV on average, and was usually too narrow."}, "notes": ["HSE06's band edges were sought on its k-mesh, at points where the ground state's bands lie at or near their edges, and where its own levels pointed to a narrower gap. So a place that symmetry doesn't fix is usually taken from those bands, and is only rough.", "Coordinates of k are in the reciprocal axes of the conventional cell."], "structure": {"cell": {"a": 4.324, "c": 15.198}, "sites": [["Sr", "4a", 0, 0, 0], ["Ag", "4a", 0, 0, 0.4161], ["P", "4a", 0, 0, 0.5823]], "relaxed_in": "r²SCAN", "starting_structure": "a calculated one from the Alexandria database"}, "values": {"band_gap_eV": 0.59, "gap_type": "indirect", "valence_top_at": "near k = (0.4, 0, 1)", "conduction_bottom_at": "zone-boundary point k = (0.5, 0.5, 0)", "least_direct_gap_eV": 0.85, "least_direct_gap_at": "Γ", "band_gap_with_spin_orbit_eV": 0.55}, "ground_state": {"method": "r²SCAN", "program": "dft", "energy_above_hull_meV_per_atom": 61, "band_gap_eV": 0.27, "magnetic_order": "none"}, "notes_on_the_results": {"notes": ["The gap with spin–orbit coupling is HSE06's, less the 0.04 eV that the coupling takes from the gap in r²SCAN on this structure.", "The remaining notes are on the crystal's structure and ground state.", "The crystal lies 61 meV per atom above another structure of this formula, a measured one (COD 7209350) in space group P6_3/mmc."]}, "run_times": {"this_property": ["HSE06 single point with band energies, 2 runs (6 atoms, 147 k-points): 16 s (bands at 3 k-points) and 38 s (bands at 6 k-points) on 16 vCPUs.", "r²SCAN+SOC single point with band energies (6 atoms, 100 k-points, with a search for the band edges over many further k-points): 9 s on 16 vCPUs (AMD EPYC).", "Together these used 17 vCPU-minutes.", "Of these, the runs added for a study of the band edges with spin–orbit coupling (methods run: r²SCAN+SOC) used 2.4 vCPU-minutes.", "A calculation may also rest on runs that weren't added for it."]}}